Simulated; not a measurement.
{"formula": "Rb2HgZrCl6", "space_group": "R-3", "property": "relaxed structure and formation energy", "method": {"name": "r²SCAN+rVV10", "program": "dft"}, "notes": ["A learned potential took the relaxation's first steps, and DFT finished it. No distortion of lower symmetry was looked for, except any that an order of spins or orbitals brings, so the crystal may be unstable against one.", "The values with spin–orbit coupling rest on a further run, with no atom moved. All the others leave it out.", "The hull is built from a list of measured and predicted phases of these elements, in the same method. Most of those were relaxed by a learned potential and then loosely by DFT, which in a few left the potential's cell as it was.", "In our tests the cohesive energies of 22 transition metals missed by 0.4 eV per atom on average, and a compound carries its elements' errors in proportion.", "Our list of phases has no other structure of this formula, so none was compared.", "The gap of a halide in r²SCAN+rVV10 is typically 25 to 35% too narrow, by our tests."], "caution": "Some of these results are doubtful; see the notes after them.", "values": {"formation_energy_eV_per_atom": -2.01, "energy_above_hull_meV_per_atom": 103, "cohesive_energy_eV_per_atom": 3.64, "band_gap_eV": 2.51, "gap_is_direct": false, "least_direct_gap_eV": 2.53, "density_g_per_cm3": 3.51, "volume_Å3_per_atom": 31.99, "magnetic_order": "none", "formation_energy_with_spin_orbit_eV_per_atom": -2.002, "band_gap_with_spin_orbit_eV": 2.5, "least_direct_gap_with_spin_orbit_eV": 2.52, "dimensions_of_bonding": 3, "is_polar": false, "nearest_neighbours_Å": {"Zr–Cl": 2.47, "Rb–Cl": 3.34, "Hg–Cl": 3.36}, "neighbours": {"Rb": "9 Cl (3 at 3.34, 3 at 3.48 and 3 at 4.00 Å) and 1 Hg at 3.76 Å", "Hg": "6 Cl at 3.36 Å and 2 Rb at 3.76 Å", "Zr": "6 Cl at 2.47 Å [ZrCl₆ octahedron]", "Cl": "1 Zr at 2.47 Å, 3 Rb (1 at 3.34, 1 at 3.48 and 1 at 4.00 Å) and 1 Hg at 3.36 Å"}, "lowest_mixture_of_other_formulas": [{"formula": "Rb2ZrCl6", "space_group": "Fm-3m", "share_of_atoms": 0.9, "formation_energy_eV_per_atom": -2.348, "structure_is_from": "the Materials Project"}, {"formula": "Hg", "share_of_atoms": 0.1}], "energy_above_that_mixture_meV_per_atom": 103}, "structure": {"cell": {"a": 8.32, "c": 16.011}, "sites": [["Rb", "6c", 0, 0, 0.2348], ["Hg", "3a", 0, 0, 0], ["Zr", "3b", 0, 0, 0.5], ["Cl", "18f", 0.0192, 0.2525, 0.5887]], "relaxed_in": "r²SCAN+rVV10", "before_relaxation": {"source": "a calculated one from the Alexandria database", "space_group": "R3", "cell": {"a": 8.018, "c": 21.864}, "sites": [["Rb", "3a", 0, 0, 0], ["Rb", "3a", 0, 0, 0.4737], ["Hg", "3a", 0, 0, 0.1797], ["Zr", "3a", 0, 0, 0.6684], ["Cl", "9b", 0.0184, 0.759, 0.6004], ["Cl", "9b", 0.082, 0.405, 0.3999]]}}, "notes_on_the_results": {"notes": ["The crystal's relaxation moved far from the starting structure.", "The crystal's relaxation began in space group R3 with 10 atoms in the primitive cell, and ended within 0.03 Å of the higher symmetry of space group R-3.", "Through its 6 Cl, Hg shares corners with 6 Zr. Through its 6 Cl, Zr shares corners with 6 Hg. That count leaves out Rb.", "The formation energy is relative to bcc Rb, solid Hg, ω-Zr (lower in r²SCAN+rVV10 than its usual form) and Cl₂ molecules.", "No moments survive from a start with parallel spins.", "The band gap is indirect, from the zone-boundary point k = (0.5, 0, 0.5) to the zone-boundary point k = (0, 0, 1.5). The least direct gap lies at the zone-boundary point k = (0, 0, 1.5). Here k is in the reciprocal axes of the conventional cell."], "on_the_method": {"known_error": "On compounds with a large volume per atom in our tests, it missed measured formation enthalpies by 0.06 eV per atom and volumes by 1.7% on average. Its competing phases and elements may have used any of our builds. Put on one zero, their energies agreed within 0.13 meV per atom in nine of ten, but about one magnetic run in fifty ended in another state."}}, "run_times": {"relaxation_and_ground_state": ["The learned potential PET-MAD, first guess at the structure, which DFT may not use (10 atoms): 12 s on 4 vCPUs (Intel Xeon).", "r²SCAN+rVV10 single point, 3 runs (10 atoms): from 10 s (3×3×3 k-mesh) to 24 s (162 k-points) on 4 vCPUs (Intel Xeon), summing to 55 s.", "r²SCAN+rVV10 relaxation (10 atoms, 3×3×3 k-mesh, 14 steps): 67 s on 4 vCPUs (Intel Xeon).", "r²SCAN+rVV10 relaxation (10 atoms, 50 k-points, 2 steps): 7 s on 16 vCPUs (Intel Xeon).", "r²SCAN+rVV10 single point with band energies (10 atoms, 50 k-points, bands at 46 k-points): 11 s on 16 vCPUs (Intel Xeon).", "r²SCAN+rVV10 single point with band energies, 2 runs (10 atoms, 50 k-points): 14 s (bands at 15 k-points) and 22 s (bands at 25 k-points) on 4 vCPUs (Intel Xeon).", "r²SCAN+rVV10+SOC single point with band energies (10 atoms, 3×3×3 k-mesh, bands at 9 k-points): 10 s on 16 vCPUs (Intel Xeon).", "Together these used 19 vCPU-minutes."]}}